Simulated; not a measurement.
{"formula": "CaCuO2", "space_group": "Cmmm", "property": "magnetic ground state among collinear orders", "method": {"name": "r²SCAN", "program": "dft", "known_error": "On insulators without a U in our tests, it told rightly whether a magnet has a net moment or is an antiferromagnet in 124 of 135, missed measured ordered moments by 0.4 μB on average, and gave an order to 9 of 22 that really have none."}, "notes": ["The moments are spins alone, and a site's is that within a sphere whose radius is about 0.4 of its atom's shortest bond.", "A label such as O2 counts that element's sites, in the structure's order.", "The crystal's relaxation began in space group P2_12_12 with 16 atoms in the primitive cell, and ended within 0.03 Å of the higher symmetry of space group Cmmm.", "A real form can lie above another if it is made at high pressure or temperature. DFT can also misrank two forms, as r²SCAN puts rutile above anatase, and hcp Co above bcc."], "caution": "Some of these results are doubtful; see the notes after them.", "structure": {"cell": {"a": 5.408, "b": 11.029, "c": 3.143}, "sites": [["Ca", "4i", 0, 0.1357, 0], ["Cu", "4j", 0, 0.3775, 0.5], ["O", "4f", 0.25, 0.25, 0.5], ["O", "4h", 0.2461, 0, 0.5]], "relaxed_in": "r²SCAN", "starting_structure": "a calculated one from the Materials Project"}, "values": {"magnetic_order": "antiferromagnetic", "kind_of_order_is_decided_in_this_method": true, "net_moment_μB_per_formula_unit": 0.0, "site_moments_μB": {"Cu": [0.52, -0.52], "O2": [0.18, -0.18]}, "list_of_orders": [{"order": "the ground state's order (spins opposed in none of the Cu–Cu pairs at 2.68 Å, all at 3.15 Å and all at 3.91 Å)", "energy_meV_per_magnetic_atom": -112}, {"order": "spins opposed in none of the Cu–Cu pairs at 2.68 Å, none at 3.15 Å and all at 3.91 Å", "energy_meV_per_magnetic_atom": -110}, {"order": "spins opposed in all of the Cu–Cu pairs at 2.68 Å, all at 3.15 Å and all at 3.91 Å", "energy_meV_per_magnetic_atom": -104}, {"order": "spins opposed in all of the Cu–Cu pairs at 2.68 Å, none at 3.15 Å and all at 3.91 Å", "energy_meV_per_magnetic_atom": -102}, {"order": "parallel spins (0.1 μB on Cu)", "energy_meV_per_magnetic_atom": 0}]}, "ground_state": {"method": "r²SCAN", "program": "dft", "energy_above_hull_meV_per_atom": 57}, "notes_on_the_results": {"notes": ["By their coarse meshes of k-points, the list's energies can be several meV off.", "Another structure of this formula, one from the Materials Project in space group P4/mmm, lies 49 meV per atom below the crystal.", "Spins are parallel out to 2.70 Å, and opposed in all of the Cu–Cu pairs at 3.14 Å and in all at 3.90 Å. The pairs that O bridges at over 140° are Cu–O–Cu at 3.90 Å (180°), all opposed.", "This is the lowest state found from 14 collinear starts. The list's distances and energies, per Cu, are from rougher runs with fewer k-points, on the structure relaxed from parallel spins. With the two compared states relaxed and with the full k-points, this state lies 111 meV per Cu below parallel spins. The list leaves out further states, from −65 up. In the list, the state at 0 is a metal.", "Without a U, the gap in r²SCAN of a compound with moments on an open d shell can be several times too narrow."]}}